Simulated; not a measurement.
{"formula": "Ga3AlP4", "space_group": "I-42m", "property": "core-level binding energy in X-ray photoemission", "of": {"line": "P 2p3/2"}, "method": {"name": "HSE06 without the valence electrons' spin–orbit coupling, with a core electron taken out of one atom in a supercell of 64 atoms, and the valence electrons relaxed (ΔSCF)", "program": "dft", "known_error": "In our tests without moments, this calculation in HSE06 missed 25 measured lines of B to Ti by 0.45 eV on average, mostly on the low side."}, "notes": ["The hole leaves the supercell charged. The DFT code adds 0.21 eV for its periodic images, with the electrons' permittivity of 8.8 that it gives in r²SCAN.", "Counted from the valence band's top, an energy tells as much of that top as of the atom's charge, and a spectrum that is counted from the Fermi level would lie higher.", "The energies are the calculation's own, with no measured line to set their scale. In the supercell, the DFT code's search for a lower state of the electrons was off. Satellites, vibrations and surfaces are left out.", "The remaining notes are on the crystal's structure and ground state.", "The gap in r²SCAN is typically 20 to 30% too narrow, by our tests."], "values": {"binding_energy_from_the_valence_band_top_eV": 127.8, "counted_from": "the valence band's top"}, "structure": {"cell": {"a": 5.459, "c": 10.918}, "sites": [["Ga", "2a", 0, 0, 0], ["Ga", "4d", 0, 0.5, 0.25], ["Al", "2b", 0, 0, 0.5], ["P", "8i", 0.2503, 0.2503, 0.375]], "relaxed_in": "r²SCAN", "starting_structure": "a calculated one from the Alexandria database"}, "ground_state": {"method": "r²SCAN", "program": "dft", "energy_above_hull_meV_per_atom": 3, "magnetic_order": "none"}, "notes_on_the_results": {"notes": ["The same calculation in plain r²SCAN gives 129.90 eV. Part of that difference is the core's own, and alike in all of the element's crystals."]}, "run_times": {"this_property": ["HSE06 single point (8 atoms, 72 k-points): 9 s on 16 vCPUs (AMD EPYC).", "r²SCAN DFPT permittivity and Born charges with their ground state (8 atoms, 147 k-points, 147-point k-mesh for the density and further k-points of its own for the field's response): 8 s on 16 vCPUs (AMD EPYC).", "pydefect, image-charge correction: 1 s on 4 vCPUs (Intel Xeon).", "HSE06 ΔSCF core-level binding energy from a ground state and a spin-polarised core-hole run (64 atoms, 9 k-points): 33 min on 32 vCPUs (Intel Xeon).", "r²SCAN single point (8 atoms, 72 k-points): 7 s on 4 vCPUs (AMD EPYC).", "r²SCAN ΔSCF core-level binding energy from a ground state and a spin-polarised core-hole run (64 atoms, 9 k-points): 50 s on 16 vCPUs (AMD EPYC).", "Together these used 18 vCPU-hours."]}}